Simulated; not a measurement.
{"property": "how strain changes a point defect's energies", "host": "bcc Ta", "formula": "Ta", "defect": "Mg on a site of Ta", "symbol": "Mg_Ta", "method": "Plane-wave PAW DFT, in a supercell of 128 sites with 6×6×6 k-points, Methfessel–Paxton smearing of 0.2 eV and the defect's own symmetry, at 0 K and without vibrations, dispersion or spin–orbit coupling. It started on that site and was rattled and relaxed, and no other site was searched. PBEsol relaxed the atoms to 0.005 eV/Å without strain, and to 0.01 at each strain of the series. r²SCAN and RPBE each moved the atoms again, without strain. Each method has its own lattice and elastic constants, and its cutoff's middle is 390 eV in PBEsol, 450 eV in r²SCAN and 390 eV in RPBE. Each relaxed cell was searched for lower electronic states of that symmetry. A strained one starts from the unstrained structure and magnetic order, so another form may come lower under strain. Dipoles come from the stress less the perfect supercell's, averaged over the defect's own symmetry.", "known_error": "On about 4×4×4 k-points the main method (PBEsol, or RPBE in Fe, Co and Ni) missed 63 measured volumes of solutes and vacancies in elemental metals by just over 25% of their mean size on average, with every clear sign right, which narrowly fails a mark that was set beforehand. It was worst in iron and for both vacancies that were checked, whose contractions came out about twice the measured ones. No compound was checked. The series' departures from straight lines depend on the k-mesh, and are unsure.", "definitions": "Strain and stress are positive in tension. The conventional cell's a lies along x and its b in the plane of x and y, and tensors are listed as xx, yy, zz, yz, xz and xy. The elastic dipole is minus the formation energy's slope in the strain, with the atoms' chemical potentials fixed. The relaxation volume is that energy's slope in the pressure, where 1 Å³ is 6.24 meV/GPa. It's the crystal's change of volume at a fixed number of sites. An atom's listed neighbours are only its nearest, and may leave out bonds that are over about a tenth longer. Under biaxial strain the crystal is a film on the named plane with a free face, and under uniaxial stress a bar along the named direction with free sides, both by linear elasticity.", "notes": [], "host_crystal": {"space_group": "Im-3m", "a_b_c_Å": {"PBEsol": [3.281, 3.281, 3.281], "r²SCAN": [3.304, 3.304, 3.304], "RPBE": [3.339, 3.339, 3.339]}, "volume_per_atom_Å3": {"PBEsol": 17.65, "r²SCAN": 18.04, "RPBE": 18.61}, "bulk_modulus_GPa": {"PBEsol": 206, "r²SCAN": 201, "RPBE": 186}, "elastic_constants_in_PBEsol_GPa": {"C11": 286, "C12": 166, "C44": 77}}, "structure_in_PBEsol": {"point_group_within_0.04_Å": "m-3m", "in_words": "One Mg has 8 Ta at 2.91 Å, and lies on a site of Ta, which in the perfect crystal has 8 neighbours at a mean 2.84 Å.", "nearest_atoms_Å": ["Mg 0.00 0.00 0.00", "Ta 1.68 1.68 -1.68", "Ta -1.68 -1.68 1.68", "Ta -1.68 -1.68 -1.68", "Ta -1.68 1.68 -1.68", "Ta 1.68 1.68 1.68", "Ta 1.68 -1.68 -1.68", "Ta 1.68 -1.68 1.68", "Ta -1.68 1.68 1.68"]}, "Bader_charges_and_volumes_in_PBEsol": "Mg +1.45 e and 5.8 Å³", "elastic_dipole_eV": {"PBEsol": [2.0, 2.0, 2.0, 0.0, 0.0, 0.0], "r²SCAN": [2.0, 2.0, 2.0, 0.0, 0.0, 0.0], "RPBE": [2.1, 2.1, 2.1, 0.0, 0.0, 0.0]}, "relaxation_volume_Å3": {"PBEsol": 1.5, "r²SCAN": 1.6, "RPBE": 1.9}, "slopes_of_the_formation_energy": {"meV_per_%_of_biaxial_strain": {"(1 1 0)": {"PBEsol": -19, "r²SCAN": -19, "RPBE": -21}}, "meV_per_%_of_strain_under_uniaxial_stress": {"[1 0 0]": {"PBEsol": -5, "r²SCAN": -5, "RPBE": -5}}}, "agreement_of_the_methods": "Each of the defect's volumes and slopes has 3 methods. Of the 2 that aren't close to zero, they agree on every sign, and their range is a median 14% of the largest size.", "series_in_PBEsol": {"hydrostatic_pressure": {"volume_change_%": [-1.5, 0.0, 1.5], "pressure_GPa": [3.18, 0.0, -3.0], "defect": {"change_in_formation_energy_meV": [26, 0, -34], "mean_distance_from_Mg_to_its_8_nearest_Ta_Å": [2.886, 2.909, 2.933]}}, "biaxial_strain_on_(1 1 0)": {"strain_%": [-2.0, -1.0, 0.0, 1.0, 2.0], "stress_GPa": [-6.45, -3.11, 0.0, 2.81, 5.25], "volume_change_per_unit_strain": 0.96, "defect": {"change_in_formation_energy_meV": [10, 12, 0, -25, -59], "mean_distance_from_Mg_to_its_8_nearest_Ta_Å": [2.878, 2.894, 2.909, 2.923, 2.936]}}, "uniaxial_stress_along_[1 0 0]": {"strain_%": [-1.0, 0.0, 1.0], "stress_GPa": [-1.66, 0.0, 1.61], "volume_change_per_unit_strain": 0.26, "defect": {"change_in_formation_energy_meV": [2, 0, -8], "mean_distance_from_Mg_to_its_8_nearest_Ta_Å": [2.905, 2.909, 2.913]}}}, "run_times": ["PBEsol relaxation, in the DFT code (128 atoms): 305 s on 32 vCPUs (Intel Xeon).", "PBEsol relaxation and search for lower states of the perfect supercell, in the DFT code (128 atoms): 123 s on 32 vCPUs (AMD EPYC).", "PBEsol relaxation and search for lower states, in the DFT code (128 atoms): 892 s on 32 vCPUs (AMD EPYC 9755).", "PBEsol relaxations and searches for lower states under strain of the perfect supercell, in the DFT code, 3 runs (128 atoms): 315 to 1,614 s each on 32 vCPUs (AMD EPYC).", "PBEsol relaxations and searches for lower states under strain, in the DFT code, 3 runs (128 atoms): 2,092 to 4,951 s each on 32 vCPUs (AMD EPYC, AMD EPYC 9755, Intel Xeon).", "r²SCAN relaxation and search for lower states of the perfect supercell, in the DFT code (128 atoms): 304 s on 32 vCPUs (AMD EPYC).", "r²SCAN relaxation and search for lower states, in the DFT code (128 atoms): 1,890 s on 32 vCPUs (Intel Xeon).", "RPBE relaxation and search for lower states of the perfect supercell, in the DFT code (128 atoms): 116 s on 32 vCPUs (AMD EPYC).", "RPBE relaxation and search for lower states, in the DFT code (128 atoms): 921 s on 32 vCPUs (AMD EPYC 9755)."]}